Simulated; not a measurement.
{"formula": "LaPd2Al2", "space_group": "P4/nmm", "property": "surface energy and work function", "of": {"face": "(1 0 3)", "termination": "PdAl, with PdAl at 0.33 Å and 2 La at 0.67 Å beneath it as cut"}, "method": {"name": "r²SCAN on a slab", "program": "dft", "known_error": "In our r²SCAN tests, work functions were 0.2 eV too low on average and up to 0.7 (37 faces of 16 crystals), and five elements' mean surface energies within 21% of measurement; compounds' are untested."}, "notes": ["The surface stress is rough: in our test on one face of a metal, it went from 0.8 to 1.9 N/m with the mesh and the thickness.", "The cut breaks 13.6 La–Al (3.37 to 3.38 Å), 13.6 La–Pd (3.34 to 3.36 Å), 8.1 Pd–Al (2.52 to 2.57 Å) and 2.7 Al–Al (3.13 Å) bonds per nm², for the two new faces together.", "The slab is bare and stoichiometric. A learned potential (PET-OMat) chose its cut and starting positions, from which r²SCAN relaxed it. A reconstruction may have been missed, and no other thickness was tried."], "structure": {"origin_choice": 2, "cell": {"a": 4.424, "c": 10.077}, "sites": [["La", "2c", 0.25, 0.25, 0.2478], ["Pd", "2a", 0.75, 0.25, 0], ["Pd", "2c", 0.25, 0.25, 0.6295], ["Al", "2b", 0.75, 0.25, 0.5], ["Al", "2c", 0.25, 0.25, 0.8795]], "relaxed_in": "r²SCAN", "starting_structure": "a calculated one from the Materials Project", "slab": {"atoms": 40, "thickness_A": 10.7, "surface_cell": {"a": 4.42, "b": 16.66, "gamma": 90.0}}}, "values": {"surface_energy_J_per_m2": 1.22, "work_function_eV": 3.76, "tensile_surface_stress_averaged_over_directions_N_per_m": 0.8, "outer_atoms_move_out_from_slab_middle_A": {"Pd": -0.17, "Al": -0.32}}, "ground_state": {"method": "r²SCAN", "program": "dft", "energy_above_hull_meV_per_atom": 0, "magnetic_order": "none"}, "run_times": {"this_property": ["The learned potential PET-OMat, first guess at the structure, which DFT may not use (10 atoms): 10 s on 4 vCPUs (AMD EPYC).", "The learned potential PET-OMat, screening and relaxations of candidate slabs, 3 runs (at most 112 atoms): from 22 s (1 face) to 4.6 min (13 faces) on 16 vCPUs, summing to 5.6 min.", "r²SCAN relaxation in a fixed cell, 4 runs (cell with vacuum): from 21 s (20 atoms, 81 k-points, 4 steps) to 60 s (40 atoms, 27 k-points, 5 steps) on 16 vCPUs (AMD EPYC), summing to 2.5 min.", "r²SCAN single point, 7 runs: from 13 s (10 atoms, 1,183 k-points) to 64 s (40 atoms, 52 k-points, cell with vacuum) on 16 vCPUs (AMD EPYC), summing to 3.7 min.", "Together these used 3.1 vCPU-hours.", "These runs were for 4 cuts of its faces together."]}}